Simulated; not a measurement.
{"step": "H in the O vacancy → the vacancy + H on a nearby anion, in a cell of charge +1", "site": "a vacancy of O", "place": "1.2 Å into the amorphous HfO₂ from interface 1, the upper (001) face of Ge under HfO₂", "stack": "HfO₂ on Ge(001)", "series": ["the step H in the O vacancy → the vacancy + H on a nearby anion, in a cell of charge +1, at the O vacancy of amorphous HfO₂ in a stack of HfO₂ on Ge(001), by its depth at interface 1, the upper (001) face of Ge under HfO₂"], "model": "The clean cell has 215 atoms and is 11.4 × 11.4 Å in the plane. It repeats 15 Å of Ge and 13 Å of amorphous HfO₂, with no vacuum. The cell is a periodic stack of 15 Å of Ge(001), at its own r²SCAN lattice in the plane, and 13 Å of amorphous HfO₂, of about 10.0 g/cm³. The channel's two faces have 24 Ge–O and 4 Ge–H bonds, and 2 Ge–Ge between their own atoms. The film has just enough oxygen to close every shell. The learned potentials NEP89 and PET-MAD melted the film and cooled it over about 160 ps, with restraints that kept the faces' chosen bonds, the layers and a small dipole, and kept it from crystallising. It was chosen from several such quenches for a clean gap and a weak field in the channel, in r²SCAN. r²SCAN made and undid 12 defects in it, to let it settle, and relaxed its atoms and its period. A real interface has many local structures, and this is only one model.", "method": "Plane-wave PAW DFT in our DFT code, with waves that fade out about a cutoff of 510 eV and end at 561, the one k-point (¼, ¼, ¼) and 0.01 eV of Gaussian smearing. A model of springs sketched routes for this step, with its possible partners and the sides from which they meet. A learned potential followed those, and proposed 4 routes. The meta-GGA r²SCAN took a single point at each one's top, and relaxed the ends of the lowest 3, with all atoms free in a fixed lattice. It ran a climbing-image nudged elastic band of five inner images on 1 of them. The screened hybrid HSE06 then relaxed that route's ends and band again. The values in the double range-separated hybrid HISS are single points on HSE06's structures. A charge's periodic images are removed by this study's own solution of Komsa and Pasquarello's model for layered dielectrics. A band edge is the bulk's in the same functional, lined up by the potential in its layer. Every functional's start, top and end were solved with a search for lower electronic states. This is one step at one site of one model, and another mechanism can be lower. The energies have no vibrations, tunnelling or temperature.", "known_errors": "Against 10 measured activation energies of H₂'s reaction with dangling bonds and of the H's loss, with zero-point terms, HSE06 was 0.35 eV off on average (16% of their size). That missed our marks, but beat predicting no change between like cases. The others' mean misses were: HISS 0.36 eV (17%), r²SCAN 0.39 eV (18%). At the Si and Ge of a channel, its barriers counted from H₂ in the gas were on average 0.33 eV too low (21%), and its energies to free an H atom 0.48 eV too high (18%). Some of the measured barriers count from H₂ dissolved in the oxide, which could move that first error by 0.1 eV (6%) either way. Those are all in Si, SiGe, SiC or SiO₂, and no other material's, passivant's or step's energy was checked. In 162 cases drawn at random, a wider search from another seed found a top over 0.1 eV lower in r²SCAN for 11, by up to 1.05 eV (65% of its barrier). In 124 cases, VASP's r²SCAN barrier on the same structures differed by 0.01 eV on average (0.9%).", "notes": ["In r²SCAN another route's end, with the products placed otherwise, lies 0.33 eV under this one's, so the barrier from there is that much higher.", "The two paths differ in whether Hf119–O190 and O97–Hf122 change, so some of the functionals' spread may come from that."], "conventions": "The reaction energy is the end's less the start's. Each is this route's own local minimum, with the reactants or the products side by side, and their lowest form can lie well under it. Atoms keep their numbers in the clean stack, but for added ones and the site's own H, which follow those, and z runs across the layers. Each near atom is given in one periodic image, so a bond may cross the cell's edge. An IAO charge is an atom's charge in our DFT code's intrinsic atomic orbitals. This thin cell's gap is wider than the bulk's, so it can hold a carrier on atoms that it would leave in a thick layer.", "bonds_in_HSE06": {"broken": ["Ge81–H216", "Hf119–O190", "O125–Hf153"], "formed": ["O97–Hf122", "O151–H216"]}, "barrier_eV": {"HSE06": 0.32, "HISS": 0.42, "r²SCAN": 0.32}, "reverse_barrier_eV": {"HSE06": 0.52, "HISS": 0.58, "r²SCAN": 0.41}, "reaction_energy_eV": {"HSE06": -0.2, "HISS": -0.15, "r²SCAN": -0.09}, "agreement_of_the_functionals": {"spread_of_the_barrier": "0.10 eV, or 31% of HSE06's barrier", "all_give_the_reaction_energy_one_sign": true}, "paths": {"HSE06": {"distance_along_it_angstrom": [0.0, 0.43, 0.86, 1.31, 1.63, 2.02, 2.34], "uncorrected_energy_eV": [0.0, 0.03, 0.12, 0.36, 0.03, -0.07, -0.08], "lengths_angstrom": {"Ge81–H216": [1.53, 1.52, 1.53, 1.69, 1.96, 2.11, 2.13], "O97–Hf122": [2.88, 2.75, 2.67, 2.63, 2.61, 2.57, 2.55], "Hf119–O190": [2.31, 2.43, 2.66, 2.7, 2.72, 2.83, 2.94], "O125–Hf153": [2.45, 2.61, 2.81, 2.89, 2.92, 3.0, 3.07], "O151–H216": [2.26, 2.16, 1.92, 1.39, 1.03, 0.99, 0.99], "Hf177–H216": [2.76, 2.77, 2.74, 2.61, 2.55, 2.63, 2.62]}}, "r²SCAN": {"distance_along_it_angstrom": [0.0, 0.34, 0.69, 1.08, 1.38, 1.68, 1.98], "uncorrected_energy_eV": [0.0, 0.02, 0.13, 0.36, 0.1, 0.02, 0.01], "lengths_angstrom": {"Ge81–H216": [1.53, 1.53, 1.55, 1.7, 1.95, 2.08, 2.1], "O125–Hf153": [2.42, 2.51, 2.61, 2.68, 2.7, 2.76, 2.87], "O151–H216": [2.26, 2.14, 1.86, 1.38, 1.04, 1.0, 1.0], "Hf177–H216": [2.72, 2.74, 2.71, 2.6, 2.54, 2.6, 2.62]}}}, "hydrogen's_vibrations_in_r²SCAN": {"moving_atoms_with_all_others_held": ["H216"], "harmonic_modes_per_cm": {"start": [563, 688, 2102], "top": ["603i", 951, 964], "end": [725, 851, 2916]}, "zero_point_energy_to_add_eV": {"barrier": {"H": -0.089, "D": -0.063}, "reverse_barrier": {"H": -0.16, "D": -0.113}, "reaction_energy": {"H": 0.071, "D": 0.05}}}, "rates": {"about": "Estimates as (kT/h) exp(−barrier/kT), with any zero-point term above, and with no entropy or tunnelling. They are for atoms that already lie as at that end, so the supply of a reactant isn't in them. A barrier under 0.15 eV has none, nor has a path with no top between its ends, or an end that is held or that lies over a dip. The isotope ratio is from the harmonic partition functions of the modes above. An error of 0.1 eV is a factor of 18 at 125 °C, and of 6 at 400 °C.", "forward at 125 °C": {"log10_per_second": {"HSE06": 10.0, "HISS": 8.7, "r²SCAN": 10.0}, "spread_in_decades": 1.3, "rate_over_that_with_D_for_every_moving_H": 2.4}, "forward at 400 °C": {"log10_per_second": {"HSE06": 11.4, "HISS": 10.7, "r²SCAN": 11.4}, "spread_in_decades": 0.7, "rate_over_that_with_D_for_every_moving_H": 1.8}, "reverse at 125 °C": {"log10_per_second": {"HSE06": 8.4, "HISS": 7.6, "r²SCAN": 9.8}, "spread_in_decades": 2.2, "rate_over_that_with_D_for_every_moving_H": 4.1}, "reverse at 400 °C": {"log10_per_second": {"HSE06": 10.5, "HISS": 10.0, "r²SCAN": 11.3}, "spread_in_decades": 1.3, "rate_over_that_with_D_for_every_moving_H": 2.4}}, "electrons_in_HSE06": {"gap of Ge, eV": 0.67, "start": {"iao_charges": {"H216": -0.05, "Ge81": 0.53, "Hf177": 1.54, "O151": -0.77}}, "top": {"iao_charges": {"H216": 0.13, "Ge81": 0.36, "Hf177": 1.55, "O151": -0.8}}, "end": {"iao_charges": {"H216": 0.32, "Ge81": 0.17, "Hf177": 1.55, "O151": -0.77}, "localised orbitals over the valence edge of Ge": [{"eV": -0.5, "spin": "both", "filling": 1.0, "largest_shares": {"Ge81": 0.18, "H216": 0.07, "Ge75": 0.07, "Ge78": 0.06}}]}}, "ends_in_HSE06": {"start": [{"atom": "H216", "bonds_angstrom": {"Ge81": 1.528}}, {"atom": "Ge81", "bonds_angstrom": {"H216": 1.528, "O89": 1.835, "Ge75": 2.434, "Ge78": 2.449}, "bond_angles_degrees": [103.9, 109.2, 109.3, 111.1, 111.3, 111.8]}, {"atom": "Hf177", "bonds_angstrom": {"O136": 2.031, "O190": 2.035, "O151": 2.046, "O172": 2.08, "O116": 2.197, "O148": 2.215}}, {"atom": "O151", "bonds_angstrom": {"Hf177": 2.046, "Hf122": 2.122, "Hf145": 2.133}, "bond_angles_degrees": [105.8, 111.3, 130.4]}], "end": [{"atom": "H216", "bonds_angstrom": {"O151": 0.987}}, {"atom": "Ge81", "bonds_angstrom": {"O89": 1.911, "Ge75": 2.467, "Ge78": 2.497}, "bond_angles_degrees": [100.6, 102.4, 104.9]}, {"atom": "Hf177", "bonds_angstrom": {"O190": 2.0, "O136": 2.019, "O172": 2.055, "O116": 2.151, "O151": 2.171, "O148": 2.195}}, {"atom": "O151", "bonds_angstrom": {"H216": 0.987, "Hf177": 2.171, "Hf145": 2.292, "Hf122": 2.355}, "bond_angles_degrees": [98.1, 103.8, 106.1, 107.5, 118.9, 123.4]}]}, "near_atoms_in_HSE06_angstrom": {"start": {"H216": [0.24, -0.21, -0.39], "O151": [-0.67, -0.17, 1.67], "Ge81": [0.96, 0.47, -1.55], "Hf177": [0.91, -1.42, 2.0], "O89": [2.11, 1.65, -0.73], "O172": [2.61, -0.41, 1.34], "Hf122": [-1.02, 1.81, 2.33], "O115": [1.12, 1.54, 2.41], "O169": [-2.75, 0.85, 1.4], "Hf145": [-2.53, -1.2, 1.91], "O136": [0.54, -3.12, 0.95], "Ge78": [-0.67, 1.74, -2.87], "O99": [-2.69, -2.23, 0.06], "O148": [-0.92, -2.31, 2.88], "Ge75": [2.16, -1.12, -2.94], "O97": [-2.05, 3.32, 0.1], "O95": [3.16, -2.62, 0.08], "O190": [0.97, -0.83, 3.94], "O125": [-0.73, 1.42, 4.29], "O116": [2.46, -2.76, 2.81], "Hf166": [1.61, 1.13, 4.46], "Hf205": [-0.96, -4.27, 2.13], "O195": [-2.89, -0.72, 3.88], "Hf203": [2.42, -4.2, 1.3], "Hf119": [-1.13, -0.77, 4.88], "Hf134": [3.09, -2.02, 4.66], "Hf153": [-1.05, 2.1, 6.62]}, "top, those over 0.1 Å from the start": {"H216": [0.0, 0.0, 0.0], "O151": [-0.56, -0.19, 1.26], "Ge81": [0.88, 0.44, -1.37], "Hf122": [-0.97, 1.83, 2.15], "O115": [1.14, 1.53, 2.3], "O148": [-0.89, -2.13, 2.84], "O97": [-1.94, 3.28, 0.18], "O190": [1.22, -0.89, 3.86], "O125": [-0.73, 1.2, 4.02], "O116": [2.59, -2.76, 2.71], "Hf119": [-1.26, -0.69, 4.93], "Hf153": [-1.05, 2.16, 6.73]}, "end, those over 0.1 Å from the start": {"H216": [-0.44, -0.07, 0.3], "O151": [-0.59, -0.24, 1.26], "Ge81": [0.9, 0.34, -1.31], "Hf177": [1.04, -1.52, 1.92], "O172": [2.64, -0.43, 1.25], "Hf122": [-1.0, 1.9, 2.16], "O115": [1.11, 1.57, 2.26], "O136": [0.58, -3.22, 0.93], "Ge78": [-0.55, 1.67, -2.85], "O148": [-0.87, -2.2, 2.76], "O97": [-1.89, 3.27, 0.21], "O190": [1.29, -0.91, 3.8], "O125": [-0.74, 1.11, 3.96], "O116": [2.59, -2.8, 2.68], "Hf166": [1.56, 1.08, 4.33], "Hf203": [2.46, -4.28, 1.24], "Hf119": [-1.36, -0.61, 5.03], "Hf153": [-1.07, 2.25, 6.79]}}, "run_times": ["r²SCAN relaxation in our DFT code (215 atoms): 202 s on 16 vCPUs (AMD EPYC).", "r²SCAN single point with a search for lower states in our DFT code, 4 runs (215 atoms): 225 to 298 s each on 32 vCPUs (AMD EPYC, Intel Xeon).", "sketches of the reaction's routes from a model of springs: 6 s on 2 vCPUs (AMD EPYC).", "searches for saddles and their ends with a learned potential, and not DFT (215 atoms): 34 s on one shared H100.", "r²SCAN single point in our DFT code, 4 runs (215 atoms): 74 to 183 s each on 16 vCPUs (AMD EPYC, Intel Xeon).", "r²SCAN relaxation of a reaction's end in our DFT code, 6 runs (215 atoms): 206 to 436 s each on 16 vCPUs (AMD EPYC, Intel Xeon, Intel Xeon 6975P-C).", "r²SCAN elastic band in our DFT code (215 atoms): 901 s on 32 vCPUs (AMD EPYC 9755).", "HSE06 relaxation in our DFT code (215 atoms): 27 s on one H200.", "HSE06 single point with a search for lower states in our DFT code (215 atoms): 64 s on one H200.", "HSE06 relaxation of a reaction's end in our DFT code, 2 runs (215 atoms): 568 to 768 s each on 32 vCPUs (AMD EPYC, Intel Xeon).", "HSE06 elastic band in our DFT code (215 atoms): 117 s on one H100.", "HSE06 single point with a search for lower states in our DFT code, 3 runs (215 atoms): 67 to 69 s each on one H100.", "HISS single point with a search for lower states in our DFT code, 3 runs (215 atoms): 84 to 85 s each on one H100.", "HISS single point with a search for lower states in our DFT code (215 atoms): 97 s on one H200.", "r²SCAN displacements of hydrogen in our DFT code, 3 runs (215 atoms): 464 to 1,551 s each on 16 vCPUs (AMD EPYC, AMD EPYC 9755, Intel Xeon)."]}